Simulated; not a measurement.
{"formula": "Y6PtS5", "space_group": "C2/m", "property": "relaxed structure and formation energy", "method": {"name": "r²SCAN", "program": "dft", "known_error": "On compounds other than oxides and halides in our tests, it missed measured formation enthalpies by 0.06 eV per atom and volumes by 1.6% on average. Its competing phases and elements may have used one too. Put on one zero, their energies agreed within 0.13 meV per atom in nine of ten, but about one magnetic run in fifty ended in another state."}, "notes": ["A learned potential took the relaxation's first steps, and DFT finished it. No distortion of lower symmetry was looked for, except any that an order of spins or orbitals brings, so the crystal may be unstable against one.", "The values with spin–orbit coupling rest on a further run, with no atom moved. All the others leave it out.", "The hull is built from a list of measured and predicted phases of these elements, in the same method. Most of those were relaxed by a learned potential and then loosely by DFT, which in a few left the potential's cell as it was.", "In our tests the cohesive energies of 22 transition metals missed by 0.4 eV per atom on average, and a compound carries its elements' errors in proportion.", "The states at the Fermi level are averaged over about 0.1 eV.", "A label such as Y1 counts that element's sites, in the structure's order.", "The formation energy is relative to hcp Y (ferromagnetic in r²SCAN, unlike the real metal; the moments lower that metal by about 40 meV per Y atom), fcc Pt and orthorhombic S₈.", "Our list of phases has no other structure of this formula, so none was compared."], "structure": {"cell": {"a": 6.864, "b": 11.88, "c": 6.836, "beta": 109.67}, "sites": [["Y", "4i", 0.2482, 0, 0.7504], ["Y", "8j", 0.2469, 0.1659, 0.2463], ["Pt", "2a", 0, 0, 0], ["S", "2d", 0, 0.5, 0.5], ["S", "4g", 0, 0.3342, 0], ["S", "4h", 0, 0.1712, 0.5]], "relaxed_in": "r²SCAN", "before_relaxation": {"source": "a calculated one from the Alexandria database", "space_group": "C2/m", "cell": {"a": 6.869, "b": 11.89, "c": 6.848, "beta": 109.62}, "sites": [["Y", "4i", 0.2515, 0, 0.7485], ["Y", "8j", 0.2493, 0.168, 0.2482], ["Pt", "2a", 0, 0, 0], ["S", "2d", 0, 0.5, 0.5], ["S", "4g", 0, 0.3344, 0], ["S", "4h", 0, 0.1694, 0.5]]}}, "values": {"formation_energy_eV_per_atom": -2.124, "energy_above_hull_meV_per_atom": 0, "cohesive_energy_eV_per_atom": 5.89, "band_gap_eV": 0.0, "states_at_fermi_level_per_eV_per_atom": 0.27, "unenhanced_sommerfeld_coefficient_mJ_per_K2_per_mol_of_atoms": 0.64, "density_g_per_cm3": 5.62, "volume_Å3_per_atom": 21.87, "magnetic_order": "none", "formation_energy_with_spin_orbit_eV_per_atom": -2.123, "band_gap_with_spin_orbit_eV": 0.0, "states_at_fermi_level_with_spin_orbit_per_eV_per_atom": 0.31, "dimensions_of_bonding": 3, "is_polar": false, "nearest_neighbours_Å": {"Y–Pt": 2.77, "Y–S": 2.78}, "neighbours": {"Y1": "1 Pt at 2.79 Å and 5 S (2 at 2.79, 1 at 2.81 and 2 at 2.83 Å)", "Y2": "1 Pt at 2.77 Å and 5 S at 2.78 to 2.81 Å", "Pt": "6 Y (4 at 2.77 and 2 at 2.79 Å) [octahedron]", "S1": "6 Y at 2.81 Å", "S2": "6 Y (4 at 2.79 and 2 at 2.80 Å)", "S3": "6 Y (2 at 2.78, 2 at 2.80 and 2 at 2.83 Å)"}, "shortest_distances_of_other_pairs_Å": {"Y–Y": 3.89}, "lowest_mixture_of_other_formulas": [{"formula": "YS", "space_group": "Fm-3m", "share_of_atoms": 0.833, "formation_energy_eV_per_atom": -2.264, "structure_is_from": "the Materials Project"}, {"formula": "YPt", "space_group": "Pnma", "share_of_atoms": 0.167, "formation_energy_eV_per_atom": -1.351, "structure_is_from": "the Materials Project"}], "energy_above_that_mixture_meV_per_atom": -13}, "notes_on_the_results": {"notes": ["Through its 5 S, each Y shares edges with 8 Y, and corners with 9 Y (Y–S–Y 88 to 180°). That count leaves out Pt.", "The relaxed crystal is itself among the listed phases, one from Alexandria.", "No lower state came from starting with parallel spins."]}, "run_times": {"relaxation_and_ground_state": ["The learned potential PET-MAD, first guess at the structure, which DFT may not use (12 atoms): 11 s on 4 vCPUs (Intel Xeon).", "r²SCAN single point, 2 runs (12 atoms): 13 s (5×5×5 k-mesh, light settings) and 19 s (36 k-points, spin-polarised) on 4 vCPUs (AMD EPYC).", "r²SCAN single point, 3 runs (12 atoms): from 9 s to 15 s (both of those: 5×5×5 k-mesh, spin-polarised, light settings) on 16 vCPUs (AMD EPYC), summing to 36 s.", "r²SCAN relaxation (12 atoms, 160 k-points, 5 steps): 12 s on 16 vCPUs (AMD EPYC).", "r²SCAN single point with band energies (12 atoms, 192 k-points, bands at 272 k-points): 16 s on 16 vCPUs (AMD EPYC).", "r²SCAN single point with density of states (12 atoms, 80 k-points, 640-point k-mesh for the density of states): 13 s on 16 vCPUs (AMD EPYC).", "r²SCAN+SOC single point with density of states (12 atoms, 80 k-points, 640-point k-mesh for the density of states): 47 s on 16 vCPUs (AMD EPYC).", "Together these used 36 vCPU-minutes."]}}